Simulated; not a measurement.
{"formula": "La2PdCu5", "space_group": "Cmcm", "property": "plasma frequency and Fermi velocity", "method": {"name": "r²SCAN", "program": "The DFT code and BoltzTraP2 26.3.1", "known_error": "In our tests on 28 metals, its plasma frequencies missed the measured ones by 13% in the median and were mostly too high, most of all in the magnets Fe and FeSn, at 1.7 and 2.6 times the measured."}, "notes": ["BoltzTraP2 interpolated the bands from 918 irreducible k-points. The sums over the Fermi surface are at 300 K, without spin–orbit coupling. The plasma frequency is Drude's, unscreened. All electrons are taken to have one mean free path λ, which isn't calculated. Correlations that make electrons heavier are left out."], "structure": {"cell": {"a": 4.18, "b": 15.717, "c": 8.986}, "sites": [["La", "4a", 0, 0, 0], ["La", "4c", 0, 0.2038, 0.25], ["Pd", "4c", 0, 0.5612, 0.25], ["Cu", "4c", 0, 0.3956, 0.25], ["Cu", "8f", 0, 0.1764, 0.6168], ["Cu", "8f", 0, 0.3383, 0.512]], "relaxed_in": "r²SCAN", "starting_structure": "a calculated one from the Alexandria database"}, "values": {"plasma_frequency_eV": 3.47, "rms_fermi_velocity_1e5_m_per_s": 4.07, "resistivity_times_mean_free_path_1e-16_ohm_m2": 17.7, "lowest_plasma_frequency_eV": 2.44, "highest_plasma_frequency_eV": 3.94, "resistivity_times_mean_free_path_along_best_axis_1e-16_ohm_m2": 14.3, "resistivity_times_mean_free_path_along_worst_axis_1e-16_ohm_m2": 32.8}, "ground_state": {"method": "r²SCAN", "program": "dft", "energy_above_hull_meV_per_atom": 46, "magnetic_order": "none"}, "notes_on_the_results": {"notes": ["The plasma frequency is 3.94 eV along a, 3.83 along c and 2.44 along b, with a root mean square of 3.47. On their own k-mesh, these sums have 0.51 states per eV and atom at the Fermi level.", "The resistivity times λ is 14.3 × 10⁻¹⁶ Ω m² along c, 14.5 along a and 32.8 along b, with a harmonic mean of 17.7."]}, "run_times": {"this_property": ["r²SCAN single point with band energies, 8 runs (16 atoms, 192 k-points): from 29 s (bands at 320 k-points) to 92 s (bands at 459 k-points) on 16 vCPUs, summing to 7.8 min.", "BoltzTraP2, band interpolation and Boltzmann transport, 4 runs (16 atoms, 9 bands): from 4 s (64 irreducible k-points) to 8 s (918 irreducible k-points) on 4 vCPUs (AMD EPYC), summing to 21 s.", "Together these used 2.1 vCPU-hours."]}}